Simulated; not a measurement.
{"material": "amorphous As₁₆Te₈₄", "family": "selector and phase-change alloys", "design": {"base": "Te", "second": "As", "second_percent": 16, "third": null, "third_percent": 0, "fourth": null, "fourth_percent": 0}, "nominal_atomic_percent": {"As": 16.0, "Te": 84.0}, "method": "A learned potential (a NEP) made 4 melts of about 100 atoms at 1400 K. The DFT code then cooled them on r²SCAN+rVV10's own forces, from 1200 to 300 K at 14 K/ps under 0.3 GPa, at Γ, with large-core PAW datasets, a cutoff of 300 eV, a smearing of 0.15 eV, steps of 12 fs and a loose convergence of the electrons. It then relaxed the atoms and the volume at 0 K, with its usual datasets. The load was chosen to bring six trial glasses near their measured densities when a learned potential cooled them. So fast a quench leaves more disorder than a real glass has, and the composition may really crystallise or unmix. The DFT code calculated the cells in r²SCAN+rVV10 at Γ, without spin. A cell counts as relaxed if no force is over 0.15 eV/Å. A learned potential proposes how the ions follow a strain or a field, and directions in which it slides are pinned. That can leave one cell's modulus a fifth too high. The moduli are Voigt's averages, an upper bound. Neighbours are counted within 0.4 Å of the sum of their covalent radii but not across four-membered rings, and their means are over the atoms. The mean bond length averages each kind of bond's median. The formation energy is from the elements' crystals, in the same build and at the same cutoff but on their own k-meshes, with no correction. The electrons' responses are plain r²SCAN's. ε∞ and the Born charges are by perturbation theory, on a shifted 2×2×2 mesh. The spectrum is the DFT code's, of independent electrons on a 2×2×2 mesh, with the empty bands raised by HSE06's shift. Tauc's line is fitted where α is 100,000 to 400,000 per cm. The index is at 1550 nm, from that spectrum alone. The index leaves out the defects' absorption, below the Tauc gap or under 0.25 eV in r²SCAN. From that cut up to the foot of the range of Tauc's fit, or to 0.2 eV above the cut if that is higher, ε₂ is capped by a curve of Tauc's form, (1 − cut/E)², which is scaled to meet the spectrum there, so that ε₂ falls to zero with no step. That shape is a choice. The index's standard error holds the cut and the cap still. A nearly gapless cell's index can be a fifth from the others'. The gap between a cell's HSE06 levels is left out where its gap at Γ in r²SCAN+rVV10 is under 0.25 eV, as such a cell may have a lower state with spin. In plain r²SCAN the mean gap of the cells whose HSE06 gaps are given is 0.53 eV at Γ, but 0.38 eV on the spectrum's mesh, so a gap at Γ can overstate a cell's band gap.", "check_against_measurements": "None of these values has been checked against measurements.", "density_g_per_cm3": {"mean": 5.501, "standard_error": 0.032, "cells": 4}, "youngs_modulus_gpa": null, "refractive_index": {"mean": 4.418, "standard_error": 0.051, "cells": 4}, "static_dielectric_constant": {"mean": 29.731, "standard_error": 2.105, "cells": 2}, "tauc_gap_ev": {"mean": 0.715, "standard_error": 0.03, "cells": 4}, "mean_coordination": {"mean": 2.295, "standard_error": 0.019, "cells": 4}, "mean_bond_length_angstrom": {"mean": 2.746, "standard_error": 0.003, "cells": 4}, "formation_energy_ev_per_atom": {"mean": 0.115, "standard_error": 0.001, "cells": 4}, "reuss_lower_bound_on_youngs_modulus_gpa": null, "neighbours": {"As": {"As": {"number": 0.531, "median_distance_angstrom": 2.506}, "Te": {"number": 2.469, "median_distance_angstrom": 2.648}}, "Te": {"As": {"number": 0.47, "median_distance_angstrom": 2.648}, "Te": {"number": 1.69, "median_distance_angstrom": 2.815}}}, "spectrum": {"note": "Near and below the gap it includes the defect states that so fast a quench leaves. There one cell's transition can dominate, and so coarse a mesh can exaggerate it.", "photon_energy_ev": [0.2, 0.7, 1.2, 1.7, 2.2, 2.7, 3.2, 3.7], "epsilon_2": [0.0, 2.509, 7.382, 14.935, 19.307, 18.794, 15.487, 12.146]}, "each_cells_hse06_gap_between_levels_at_gamma_ev": [0.354, null, 1.06, 0.876], "hse06_shift_of_the_spectrum_ev": 0.311, "each_cells_refractive_index": [4.462, 4.467, 4.264, 4.479], "notes_on_the_results": {"why_null": "Values of youngs_modulus_gpa and reuss_lower_bound_on_youngs_modulus_gpa that aren't known to be sound are left out.", "remarks": ["Cell 1 gave no response to a field. Its gap in r²SCAN is under 0.25 eV, at Γ or on a 2×2×2 mesh, which is too narrow for a response to a field.", "Cell 2 gave no response to a field. Its gap in r²SCAN is under 0.25 eV, at Γ or on a 2×2×2 mesh, which is too narrow for a response to a field.", "HSE06's highest filled and lowest empty levels at Γ may be a defect's.", "HSE06's shift is how much further apart it puts the six levels on each side of the gap, on average, than r²SCAN does.", "Tauc's line is fitted to the cells' mean r²SCAN spectrum of independent electrons, raised by HSE06's shift, where α is 100,000 to 400,000 cm⁻¹.", "The cells that have a spectrum have a mean density of 5.501 g/cm³.", "These cells' mean spectrum absorbs at the index's wavelength (α is about 20,000 cm⁻¹, before any cap), so that figure is the real part.", "The index depends on the place and the shape of its cut. With a linear ramp from 0.2 eV below the cut to 0.2 eV above it, in place of the cap, it would be 4.379."]}, "run_times": ["melt and quench on a learned NEP in LAMMPS, and an anneal on PET-MAD-S 1.6, of which only 4 hot melts are used here, 6 runs (100 atoms): 1,145 to 1,517 s each on 4 vCPUs (AMD EPYC).", "r²SCAN+rVV10 dynamics in the DFT code, for one of a quench's four stages, 16 runs (100 atoms): 2,028 to 6,183 s each on 16 vCPUs (AMD EPYC, Intel Xeon).", "r²SCAN+rVV10 relaxation, 4 runs (100 atoms): 224 to 693 s each on 8 vCPUs (AMD EPYC, Intel Xeon).", "r²SCAN+rVV10 elastic constants in the DFT code, with the ions' moves proposed by the learned potential PET-MAD-S 1.6, 4 runs (100 atoms): 237 to 814 s each on 16 vCPUs (AMD EPYC, Intel Xeon).", "r²SCAN optical spectrum and HSE06 levels in the DFT code, 4 runs (100 atoms): 162 to 565 s each on 16 vCPUs (AMD EPYC, Intel Xeon).", "r²SCAN response to a field in the DFT code, 2 runs (100 atoms): 664 to 1,446 s each on 16 vCPUs (AMD EPYC, Intel Xeon).", "r²SCAN+rVV10 force constants in the DFT code, along moves proposed by the learned potential PET-MAD-S 1.6, 2 runs (100 atoms): 150 to 312 s each on 16 vCPUs (AMD EPYC, Intel Xeon)."]}